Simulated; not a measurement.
{"formula": "Ba2AgZn3Sb4", "space_group": "P-4m2", "property": "plasma frequency and Fermi velocity", "method": {"name": "r²SCAN+rVV10", "program": "The DFT code and BoltzTraP2 26.3.1", "known_error": "In our tests on 28 metals, its plasma frequencies missed the measured ones by 13% in the median and were mostly too high, most of all in the magnets Fe and FeSn, at 1.7 and 2.6 times the measured."}, "notes": ["BoltzTraP2 interpolated the bands from 525 irreducible k-points. The sums over the Fermi surface are at 300 K, without spin–orbit coupling. The plasma frequency is Drude's, unscreened. All electrons are taken to have one mean free path λ, which isn't calculated. Correlations that make electrons heavier are left out."], "values": {"plasma_frequency_eV": 4.65, "rms_fermi_velocity_1e5_m_per_s": 9.58, "resistivity_times_mean_free_path_1e-16_ohm_m2": 24.5, "lowest_plasma_frequency_eV": 0.74, "highest_plasma_frequency_eV": 5.67, "resistivity_times_mean_free_path_along_best_axis_1e-16_ohm_m2": 16.6, "resistivity_times_mean_free_path_along_worst_axis_1e-16_ohm_m2": 546}, "structure": {"cell": {"a": 5.023, "c": 10.391}, "sites": [["Ba", "2g", 0, 0.5, 0.2452], ["Ag", "1a", 0, 0, 0], ["Zn", "1b", 0.5, 0.5, 0], ["Zn", "2g", 0, 0.5, 0.6146], ["Sb", "1c", 0.5, 0.5, 0.5], ["Sb", "1d", 0, 0, 0.5], ["Sb", "2g", 0, 0.5, 0.8696]], "relaxed_in": "r²SCAN+rVV10", "starting_structure": "a calculated one from the Alexandria database"}, "ground_state": {"method": "r²SCAN+rVV10", "program": "dft", "energy_above_hull_meV_per_atom": 62, "magnetic_order": "none"}, "notes_on_the_results": {"notes": ["The plasma frequency is 5.67 eV in the ab plane and 0.74 along c, with a root mean square of 4.65. On their own k-mesh, these sums have 0.24 states per eV and atom at the Fermi level.", "The resistivity times λ is 16.6 × 10⁻¹⁶ Ω m² in the ab plane and 546 along c, with a harmonic mean of 24.5."]}, "run_times": {"this_property": ["r²SCAN+rVV10 single point with band energies, 7 runs (10 atoms, 192 k-points): from 10 s (bands at 40 k-points) to 43 s (bands at 525 k-points) on 16 vCPUs (AMD EPYC), summing to 3.2 min.", "BoltzTraP2, band interpolation and Boltzmann transport, 4 runs (10 atoms): from 6 s (4 bands, 40 irreducible k-points) to 8 s (5 bands, 196 irreducible k-points) on 4 vCPUs (Intel Xeon), summing to 29 s.", "Together these used 53 vCPU-minutes."]}}